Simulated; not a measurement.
{"formula": "Ce5Cu19P12", "space_group": "P31m", "property": "orbital make-up of the electronic states", "method": {"name": "r²SCAN, with Löwdin's projections of the states", "program": "our DFT code", "known_error": "In our tests on 61 crystals, our DFT code and VASP agreed within 0.05 eV on a centre and 1 point on a share nine times in ten, but another choice of orbitals often changes a share by 10 to 60% of itself, and typically moves a centre by 0.1 eV, or by 0.3 for an early metal's d and 0.7 for a metal's p."}, "notes": ["Our DFT code projects the states on free atoms' orbitals, made orthogonal by Löwdin's method, and our own script averages over energy, so counts and shares are approximate.", "A shell's centre is the mean energy of the middle 80% of its filled states, over all its element's atoms, and its marks are the means around their 10% and 90% points. Its count includes its share of the bonds, so a formally empty shell has one too.", "Energies are from the Fermi level, and states are counted down to −12 eV, or −17 for Ce 5d and P 3p. A shell may have gaps between its marks, so its centre is a mean and needn't be a level. Weight in a distant band can pull a mark far out, and the centre too.", "Densities of states are of both spins, and are converged to about 5%, except beside narrow peaks and in dips. Those at the Fermi level are averaged over about 0.1 eV, so beside a steep edge they take in its tail.", "The rest of the states lies in shells that aren't named, such as most elements' outer s, or in no orbital, as between the atoms. Most metals' empty p shells aren't projected on, so their neighbours' counts and shares take in part of that weight.", "The d shell of Ce is wide enough to take in part of the neighbours' states, so its weight in the filled states and at the Fermi level can be too high.", "These states are calculated without spin–orbit coupling, which would split Ce 4f.", "The remaining notes are on the crystal's structure and ground state.", "r²SCAN leaves the 4f electron of trivalent Ce at the Fermi level, which can make an insulator a metal. A partly filled 4f shell has several states in r²SCAN, and a calculation can end in one that is up to 0.1 eV per atom above the lowest.", "r²SCAN can give a metal moments that are too large, or that the real one lacks, and can choose the wrong order."], "caution": "The crystal's structure or ground state is in some doubt; see the notes after the results.", "values": {"filled_shells": {"Ce 5d": {"electrons_per_atom": 2.4, "centre_eV": null, "lower_mark_eV": null, "upper_mark_eV": -0.9}, "Ce 4f": {"electrons_per_atom": 1.2, "centre_eV": -0.39, "lower_mark_eV": -2.6, "upper_mark_eV": 0.0}, "Cu 3d": {"electrons_per_atom": 9.7, "centre_eV": -3.46, "lower_mark_eV": -5.0, "upper_mark_eV": -2.1}, "P 3p": {"electrons_per_atom": 4.1, "centre_eV": -4.12, "lower_mark_eV": -6.6, "upper_mark_eV": -0.9}}, "states_at_the_fermi_level_per_eV_per_atom": 0.48, "mean_states_per_eV_per_atom_in_ranges_from_the_fermi_level": {"−1.5 to 0 eV": 0.5, "−0.3 to 0 eV": 0.54, "0 to 0.3 eV": 0.27, "0 to 1.5 eV": 0.94}, "shares_at_the_fermi_level_percent": {"Ce 4f": 66, "P 3p": 14, "Cu 3d": 9, "Ce 5d": 6, "the rest": 5}, "states_at_the_fermi_level_per_eV_per_atom_of_its_element": {"Ce 5d": 0.22, "Ce 4f": 2.31, "Cu 3d": 0.079, "P 3p": 0.2}}, "structure": {"cell": {"a": 12.646, "c": 3.932}, "sites": [["Ce", "2b", "1/3", "2/3", 0], ["Ce", "3c", 0.1904, 0, 0.4903], ["Cu", "1a", 0, 0, 0.9847], ["Cu", "3c", 0.5447, 0, 0.1338], ["Cu", "3c", 0.7127, 0, 0.5007], ["Cu", "6d", 0.1196, 0.4797, 0.5173], ["Cu", "6d", 0.1716, 0.7921, 0.9848], ["P", "3c", 0.3663, 0, 0.0004], ["P", "3c", 0.8232, 0, 0.9966], ["P", "6d", 0.1731, 0.6907, 0.4876]], "relaxed_in": "r²SCAN", "starting_structure": "a calculated one from the Materials Project"}, "ground_state": {"method": "r²SCAN", "program": "our DFT code", "energy_above_hull_meV_per_atom": 20, "magnetic_order": "ferrimagnetic", "kind_of_order_is_decided_in_this_method": false}, "notes_on_the_results": {"notes": ["Part of Ce 5d lies far down, among the s bands, which pull its lower mark down to −9.7 eV, and can pull its centre too, which comes out at −3.66 eV, so neither is given as a value.", "Within 1.5 eV of the Fermi level the density of states, per eV and atom and averaged over about 0.1 eV, is highest (2.42) at +1.45 eV. Within 1.5 eV of the Fermi level it is lowest (0.13) at +0.40 eV.", "The remaining notes are on the crystal's structure and ground state.", "The crystal's relaxation began in space group P-62m with 36 atoms in the primitive cell, and didn't keep that symmetry.", "The magnetic order is undecided, since the lowest states are too close to rank with confidence."]}, "run_times": {"this_property": ["Our DFT code, r²SCAN single point with density of states (72 atoms, 80 k-points, 324-point k-mesh for the density of states, spin-polarised): 92 min on 16 vCPUs (AMD EPYC)."]}}